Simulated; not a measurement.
{"property": "hyperfine couplings of a paramagnetic defect, as ESR and ENDOR would see them", "host": "β-Ga₂O₃", "formula": "Ga2O3", "defect": "Sn on a site of Ga next to an interstitial O", "symbol": "Sn_Ga–O_i", "charge": 0, "spin_S": "1/2", "lies_on": "site 2 of Ga's 2 kinds (6 O at a mean 2.00 Å in the crystal)", "method": "Every coupling is calculated by DFT, and not measured, in the plane-wave PAW program VASP 6.6.1 (a patched build), with the tensors as in Szász, Hornos, Marsman and Gali (Phys. Rev. B 88, 075202). Each is under its method's name: the screened hybrid HSE06; DD-PBE0, an unscreened hybrid with a share of 1/ε∞ = 0.265 of exact exchange (with ε∞ from r²SCAN in our DFT code); the meta-GGA r²SCAN; or the GGA PBEsol. With less exact exchange a trapped carrier tends to spread further. The cell has 170 sites, on r²SCAN's lattice from our DFT code, with the Γ point alone, a cutoff of 405 eV and the PAW files Ga_d_GW, O and Sn_d_GW. The starting structure and the spin came from an earlier search over sites, shapes and spins, in r²SCAN and HSE06 in our DFT code. HSE06 relaxed it at that spin, aiming at forces under 0.05 eV/Å. Each method was then made self-consistent at that one structure and spin, from HSE06's orbitals. The contact term includes VASP's perturbative term for the core's polarisation at O, which VASP finds with a GGA's potential in every method. It leaves out the frozen core's polarisation at Ga and Sn. The calculation is scalar-relativistic, with no spin–orbit coupling, and so has no g shift and no orbital term. It has no vibrations either. Nuclear spins, moments and abundances are from EasySpin's table, after Stone (IAEA INDC(NDS)-0658 and 0650).", "lab_check": "For nuclei other than transition-metal guests' own, the method passed its check against 73 measured couplings of 45 centres: HSE06's median error in a coupling's size was 7%, with 65 within 30%. DD-PBE0's was 7%, r²SCAN's 10% and PBEsol's 19%. HSE06's median error in 16 measured quadrupole couplings' sizes was 8%, and 58 of 71 centres had the point group of their source's model. Signs weren't checked, and many of the measured values were read from abstracts or from others' tables. Another 8 measured centres have no finished calculation.", "known_error": "In tests in HSE06 on a few centres, the largest coupling of the atom with the most spin changed by up to 7% in a cell twice as large (5 centres, in SiC, AlN, Si₃N₄ and HfO₂), by up to 3% with a higher cutoff and finer grids (9 centres), and by under 1% when relaxed further (10). In the first two of those tests, weaker couplings changed by up to 11% and 6%. All of those were at the Γ point. For five more centres in smaller cells of InGaZnO₄, In₂O₃ and ZnO, three of them at a mean-value point, the higher cutoff and finer grids changed none by over 4%. In narrower gaps the spin reaches further, and the errors are larger: for Se⁺ in Si, in PBEsol, 512 sites on a mesh changed the nearest Si's coupling by about 20%, and a weaker one by over a factor of two. Each PAW file was tested on a few small radicals or free ions, against all-electron X2C in PySCF in the same functional, with the coupling's operator by our own code. Each isotope below has VASP's error in a for the worst test with s-like spin, and for the worst with pure p or d spin, whose a comes from polarisation alone, where there was such a test. Those errors are percentages of the all-electron HSE06 value, and a positive one lies on the side away from zero. With p or d spin, much of r²SCAN's and PBEsol's difference from HSE06 in a is this error in the core's treatment, so b and the atoms' spins compare the functionals more fairly. The field gradients weren't tested in that way. Quadrupole couplings of B, Zn, Ga, Ge and In may be somewhat off. Searching 61 defects again, with three times the random moves, found a lower state at 7 of their 183 stable charges (4%).", "definitions": "Couplings are for H = S·A·I, with the state's whole spin S, and include the sign of the isotope's magnetic moment. The isotropic part a is the contact term. The axial part b is half of the dipolar principal value of largest size, so an axial tensor has a + 2b along its axis and a − b across it. At g = 2, 28.0 MHz splits a line by 1 mT. Vzz is the electric field gradient's principal value of largest size, and η is |Vxx − Vyy|/|Vzz|. In the methods other than HSE06, b and Vzz are from the principal values whose axes lie nearest to HSE06's. An atom's spin is the net spin, in electrons, of all the space that is nearer to it than to any other atom, so a vacancy's is shared among its neighbours. The parts by angular momentum are those within its PAW sphere, which misses much of a diffuse orbital and can take in some of a neighbour's. Places are in Å from the defect's middle. They and the axes are in the Cartesian frame of the primitive cell below. A small v is a vacancy.", "notes": ["In the search this charge was never the lowest, at any Fermi level in the gap, so it would be seen only out of equilibrium, as after light or irradiation."], "structure_in_HSE06": {"in_words": "One O lies between the sites, with 2 Ga at 2.01 to 2.22 Å, 3 O at 2.11 to 2.60 Å and 1 Sn at 2.20 Å. One Sn lies on a 6-fold site of Ga, with 7 O at 2.04 to 2.20 Å. Those two atoms are 2.20 Å apart.", "atoms_as_element_x_y_z_spin": ["O 0.66 0.35 -0.80 0.65", "Sn -0.66 -0.35 0.80 -0.01", "Ga -0.71 1.13 -2.05 -0.01", "O -0.39 -2.04 -0.31 0.00", "O -2.69 -0.43 0.59 0.00", "O -1.08 1.39 -0.20 0.21", "O 1.25 -0.42 1.61 0.00", "O 2.47 -0.45 -1.65 0.16", "O -0.85 1.13 2.35 0.00", "O -0.85 -1.91 2.28 0.00", "Ga 2.52 -0.35 0.19 -0.01"]}, "spin_on_all_atoms_by_element": {"HSE06": {"Ga": -0.02, "O": 1.03, "Sn": -0.01}, "DD-PBE0": {"Ga": -0.02, "O": 1.03, "Sn": -0.01}, "r²SCAN": {"Ga": -0.02, "O": 1.03, "Sn": -0.01}, "PBEsol": {"Ga": -0.01, "O": 1.02, "Sn": -0.01}}, "isotopes": {"¹¹⁹Sn": {"I": "1/2", "γ/2π_MHz/T": -15.966, "natural_abundance_percent": 8.59, "tests_on_radicals": {"with s-like spin": {"all_electron_a_in_HSE06_MHz": -4108, "VASP's_error_percent": {"HSE06": -2, "r²SCAN": -3, "PBEsol": 4}}, "with pure p spin": {"all_electron_a_in_HSE06_MHz": -1134, "VASP's_error_percent": {"HSE06": -9, "r²SCAN": -22, "PBEsol": 8}}, "VASP's_error_in_b_in_HSE06_percent": 0}}, "¹⁷O": {"I": "5/2", "γ/2π_MHz/T": -5.774, "Q_barn": -0.0256, "natural_abundance_percent": 0.038, "tests_on_radicals": {"with s-like spin": {"all_electron_a_in_HSE06_MHz": -275, "VASP's_error_percent": {"HSE06": 3, "r²SCAN": 15, "PBEsol": 6}}, "with pure p spin": {"all_electron_a_in_HSE06_MHz": -58.8, "VASP's_error_percent": {"HSE06": 5, "r²SCAN": 69, "PBEsol": 19}}, "VASP's_error_in_b_in_HSE06_percent": 2}}, "⁶⁹Ga": {"I": "3/2", "γ/2π_MHz/T": 10.248, "Q_barn": 0.171, "natural_abundance_percent": 60.108, "tests_on_radicals": {"with s-like spin": {"all_electron_a_in_HSE06_MHz": 1783, "VASP's_error_percent": {"HSE06": -1, "r²SCAN": -3, "PBEsol": 0}}, "with pure p spin": {"all_electron_a_in_HSE06_MHz": -310, "VASP's_error_percent": {"HSE06": 22, "r²SCAN": 31, "PBEsol": 5}}, "VASP's_error_in_b_in_HSE06_percent": -2}}}, "about_the_shells": "No symmetry was imposed on the runs. The approximate point group has those of the crystal's operations that keep the nearby atoms within 0.07 Å (0.2 Å in a flexible network, if its bonds match), and the main spins and their couplings within 15%, in HSE06 or on a mesh if one was run. Spins and tensors are averaged over it, since the supercell and its k-point often have less symmetry than the defect. Where they split like nuclei by more than that, the group found is too low. A shell is the nuclei of one element that lie about as far from the defect's middle and whose principal values match within about 5% of the largest, by symmetry or by chance. Its values are their mean, and its place, neighbours and axis are those of one of them. Only the defect's own atoms, those with the most spin and the most strongly coupled are given, and none that lies nearly as close to the defect's image in the next cell. The values are for one frozen structure, whose spin can be gathered on fewer atoms than ESR finds. A real centre that hops or tunnels between like distortions shows their average, and one on another of the host's sites may differ.", "approximate_point_group": "C1", "shells": [{"nucleus": "¹¹⁹Sn", "count": 1, "role": "the defect's own", "place_Å": "-0.66 -0.35 0.80", "from_the_nearest_atom_with_the_most_spin_Å": 2.2, "neighbours": "7 O at 2.04 to 2.20 Å", "spin_on_each_atom": {"HSE06": -0.009, "DD-PBE0": -0.01, "r²SCAN": -0.008, "PBEsol": -0.005}, "spin_in_its_sphere_in_HSE06": {"s": -0.008, "p": -0.008, "d": 0.001, "f": 0.002}, "isotropic_a_MHz": {"HSE06": 380, "DD-PBE0": 385, "r²SCAN": 351, "PBEsol": 251}, "axial_b_MHz": {"HSE06": 12.6, "DD-PBE0": 12.9, "r²SCAN": 10.7, "PBEsol": 7.24}, "principal_values_in_HSE06_MHz": [405, 370, 364], "axis_of_b_in_HSE06": "0.21 0.76 -0.62"}, {"nucleus": "¹⁷O", "count": 1, "role": "the defect's own and the one with the most spin in HSE06", "place_Å": "0.66 0.35 -0.80", "neighbours": "2 Ga at 2.01 to 2.22 Å, 2 O at 2.11 to 2.15 Å and 1 Sn at 2.20 Å", "spin_on_each_atom": {"HSE06": 0.654, "DD-PBE0": 0.661, "r²SCAN": 0.611, "PBEsol": 0.55}, "spin_in_its_sphere_in_HSE06": {"s": 0.009, "p": 0.58}, "isotropic_a_MHz": {"HSE06": -35.2, "DD-PBE0": -34.8, "r²SCAN": -76.7, "PBEsol": -22.4}, "core's_part_of_a_in_HSE06_MHz": 96.5, "axial_b_MHz": {"HSE06": -110, "DD-PBE0": -111, "r²SCAN": -104, "PBEsol": -91.1}, "principal_values_in_HSE06_MHz": [-255, 75.4, 74.3], "axis_of_b_in_HSE06": "0.71 -0.56 -0.43", "quadrupole_coupling_eQVzz/h_MHz": {"HSE06": -9.64, "DD-PBE0": -9.81, "r²SCAN": -8.61, "PBEsol": -7.23}, "η_in_HSE06": 0.45}, {"nucleus": "¹⁷O", "count": 1, "place_Å": "-1.08 1.39 -0.20", "from_the_nearest_atom_with_the_most_spin_Å": 2.11, "neighbours": "2 Ga at 1.86 to 1.91 Å, 1 Sn at 2.05 Å and 1 O at 2.11 Å", "spin_on_each_atom": {"HSE06": 0.208, "DD-PBE0": 0.205, "r²SCAN": 0.218, "PBEsol": 0.23}, "spin_in_its_sphere_in_HSE06": {"s": 0.007, "p": 0.19}, "isotropic_a_MHz": {"HSE06": -43.7, "DD-PBE0": -44.5, "r²SCAN": -50.7, "PBEsol": -31.9}, "core's_part_of_a_in_HSE06_MHz": 32.6, "axial_b_MHz": {"HSE06": -38.5, "DD-PBE0": -38.2, "r²SCAN": -39.9, "PBEsol": -40.1}, "principal_values_in_HSE06_MHz": [-121, -5.32, -5.01], "axis_of_b_in_HSE06": "0.87 -0.46 -0.18", "quadrupole_coupling_eQVzz/h_MHz": {"HSE06": 2.24, "DD-PBE0": 2.26, "r²SCAN": 1.98, "PBEsol": 1.92}, "η_in_HSE06": 0.64}, {"nucleus": "¹⁷O", "count": 1, "place_Å": "2.47 -0.45 -1.65", "from_the_nearest_atom_with_the_most_spin_Å": 2.15, "neighbours": "3 Ga at 1.84 to 1.93 Å", "spin_on_each_atom": {"HSE06": 0.164, "DD-PBE0": 0.161, "r²SCAN": 0.181, "PBEsol": 0.197}, "spin_in_its_sphere_in_HSE06": {"s": 0.008, "p": 0.146}, "isotropic_a_MHz": {"HSE06": -56.8, "DD-PBE0": -57.5, "r²SCAN": -62.1, "PBEsol": -46.8}, "core's_part_of_a_in_HSE06_MHz": 24.6, "axial_b_MHz": {"HSE06": -29.5, "DD-PBE0": -29.1, "r²SCAN": -31.9, "PBEsol": -33.0}, "principal_values_in_HSE06_MHz": [-116, -27.7, -26.9], "axis_of_b_in_HSE06": "0.90 -0.22 -0.37", "quadrupole_coupling_eQVzz/h_MHz": {"HSE06": 4.02, "DD-PBE0": 4.05, "r²SCAN": 3.63, "PBEsol": 3.43}, "η_in_HSE06": 0.37}, {"nucleus": "⁶⁹Ga", "count": 1, "place_Å": "-0.71 1.13 -2.05", "from_the_nearest_atom_with_the_most_spin_Å": 2.01, "neighbours": "5 O at 1.86 to 2.01 Å", "spin_on_each_atom": {"HSE06": -0.01, "DD-PBE0": -0.01, "r²SCAN": -0.009, "PBEsol": -0.007}, "spin_in_its_sphere_in_HSE06": {"s": -0.005, "p": -0.007}, "isotropic_a_MHz": {"HSE06": -82.1, "DD-PBE0": -82.8, "r²SCAN": -77.0, "PBEsol": -64.7}, "axial_b_MHz": {"HSE06": -1.81, "DD-PBE0": -1.86, "r²SCAN": -1.66, "PBEsol": -0.97}, "principal_values_in_HSE06_MHz": [-85.7, -80.7, -79.9], "axis_of_b_in_HSE06": "0.44 0.17 0.88", "quadrupole_coupling_eQVzz/h_MHz": {"HSE06": 20.0, "DD-PBE0": 20.1, "r²SCAN": 19.4, "PBEsol": 19.3}, "η_in_HSE06": 0.71}, {"nucleus": "⁶⁹Ga", "count": 1, "place_Å": "2.52 -0.35 0.19", "from_the_nearest_atom_with_the_most_spin_Å": 2.22, "neighbours": "5 O at 1.83 to 2.22 Å", "spin_on_each_atom": {"HSE06": -0.008, "DD-PBE0": -0.008, "r²SCAN": -0.007, "PBEsol": -0.004}, "spin_in_its_sphere_in_HSE06": {"s": -0.004, "p": -0.006, "d": 0.001}, "isotropic_a_MHz": {"HSE06": -66.7, "DD-PBE0": -67.6, "r²SCAN": -61.7, "PBEsol": -47.4}, "axial_b_MHz": {"HSE06": -1.68, "DD-PBE0": -1.73, "r²SCAN": -1.48, "PBEsol": -0.76}, "principal_values_in_HSE06_MHz": [-70.0, -65.9, -64.1], "axis_of_b_in_HSE06": "0.65 0.17 0.74", "quadrupole_coupling_eQVzz/h_MHz": {"HSE06": 23.1, "DD-PBE0": 23.3, "r²SCAN": 22.5, "PBEsol": 21.9}, "η_in_HSE06": 0.54}, {"nucleus": "⁶⁹Ga", "count": 1, "place_Å": "-0.80 2.83 0.95", "from_the_nearest_atom_with_the_most_spin_Å": 3.37, "neighbours": "6 O at 1.86 to 2.20 Å", "spin_on_each_atom": {"HSE06": -0.002, "DD-PBE0": -0.002, "r²SCAN": -0.002, "PBEsol": -0.001}, "spin_in_its_sphere_in_HSE06": {"s": -0.002, "p": -0.001, "d": 0.001}, "isotropic_a_MHz": {"HSE06": -27.5, "DD-PBE0": -27.2, "r²SCAN": -31.6, "PBEsol": -28.4}, "axial_b_MHz": {"HSE06": 0.65, "DD-PBE0": 0.64, "r²SCAN": 0.61, "PBEsol": 0.81}, "principal_values_in_HSE06_MHz": [-28.3, -28.0, -26.2], "axis_of_b_in_HSE06": "0.45 0.64 0.62", "quadrupole_coupling_eQVzz/h_MHz": {"HSE06": -24.9, "DD-PBE0": -25.1, "r²SCAN": -24.2, "PBEsol": -23.8}, "η_in_HSE06": 0.44}, {"nucleus": "⁶⁹Ga", "count": 1, "place_Å": "2.47 1.15 -2.74", "from_the_nearest_atom_with_the_most_spin_Å": 2.77, "neighbours": "6 O at 1.93 to 2.10 Å", "spin_on_each_atom": {"HSE06": -0.003, "DD-PBE0": -0.003, "r²SCAN": -0.003, "PBEsol": -0.002}, "spin_in_its_sphere_in_HSE06": {"s": -0.001, "p": -0.002}, "isotropic_a_MHz": {"HSE06": -16.7, "DD-PBE0": -16.5, "r²SCAN": -18.4, "PBEsol": -17.4}, "axial_b_MHz": {"HSE06": -0.37, "DD-PBE0": -0.37, "r²SCAN": -0.46, "PBEsol": -0.32}, "principal_values_in_HSE06_MHz": [-17.4, -16.6, -15.9], "quadrupole_coupling_eQVzz/h_MHz": {"HSE06": 15.5, "DD-PBE0": 15.5, "r²SCAN": 15.0, "PBEsol": 15.0}, "η_in_HSE06": 0.55}], "agreement_between_methods": {"about": "Each is against HSE06. The overlap is 1 − Σ|s − s′|/Σ(|s| + |s′|) over all atoms, and is 1 where their spins are the same. The counts and the mean are over the shells above that have a principal value of 5 MHz or more in HSE06, and the mean is of the changes' sizes, in the principal value whose axis lies nearest to that of HSE06's largest. DD-PBE0 has nearly HSE06's share of exact exchange in this host, so their agreement is little test.", "DD-PBE0": {"overlap_of_the_atoms'_spins": 0.99, "shells_with_the_same_sign_of_a": "8 of 8", "same_strongest_shell": true, "mean_change_in_the_largest_principal_value_percent": 1}, "r²SCAN": {"overlap_of_the_atoms'_spins": 0.96, "shells_with_the_same_sign_of_a": "8 of 8", "same_strongest_shell": true, "mean_change_in_the_largest_principal_value_percent": 10}, "PBEsol": {"overlap_of_the_atoms'_spins": 0.9, "shells_with_the_same_sign_of_a": "8 of 8", "same_strongest_shell": true, "mean_change_in_the_largest_principal_value_percent": 16}}, "host_crystal": {"space_group": "C2/m", "primitive_cell_Å": ["0.0000 3.0398 0.0000", "-1.3888 0.0000 5.6410", "6.1283 -1.5199 0.0022"], "supercell_matrix": [[-2, -2, -1], [-4, 1, 0], [1, -1, -2]], "nearest_image_Å": 12.6}, "run_times": ["a rough start in PBEsol or PBEsol+U, an HSE06 relaxation, and the couplings in HSE06 and then in the three other methods, in VASP (171 atoms): 10,959 s on 32 vCPUs (AMD EPYC)."]}